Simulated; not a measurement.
{"formula": "LaZnF5", "space_group": "C2/c", "property": "band gap under pressure", "method": {"name": "r²SCAN, from cells of slightly less and more volume with the shape and atoms relaxed, at 0 K", "program": "dft", "known_error": "In our tests of r²SCAN on nine mostly stiff crystals without moments, the gap's dE/d ln V was on average 1.0 eV from the measured one and its dE/dP 7 meV per GPa, though a soft crystal's error per GPa can be many times that."}, "notes": ["The remaining notes are on the crystal's structure and ground state.", "The gap of a halide in r²SCAN is typically 25 to 35% too narrow, by our tests."], "caution": "Some of these results are doubtful; see the notes after them.", "values": {"gap_slope_with_pressure_meV_per_GPa": null, "gap_slope_with_log_volume_eV": null, "least_direct_gap_slope_with_log_volume_eV": null, "hydrostatic_bulk_modulus_GPa": 80.9}, "structure": {"cell": {"a": 9.331, "b": 6.761, "c": 7.967, "beta": 115.22}, "sites": [["La", "4e", 0, 0.443, 0.25], ["Zn", "4a", 0, 0, 0], ["F", "4e", 0, 0.0861, 0.25], ["F", "8f", 0.0106, 0.304, 0.9692], ["F", "8f", 0.2307, 0.0219, 0.6181]], "relaxed_in": "r²SCAN", "starting_structure": "a calculated one from the Alexandria database"}, "ground_state": {"method": "r²SCAN", "program": "dft", "energy_above_hull_meV_per_atom": 103, "band_gap_eV": 5.88, "magnetic_order": "none"}, "notes_on_the_results": {"notes": ["With 2% less and more volume (steps of 0.02 in ln V), and the shape and atoms relaxed, the pressure changes by +1.63 and −1.61 GPa, which is a bulk modulus of 80.9 GPa. Each 1% of volume changes a by 0.22%, b by 0.42% and c by 0.35%, and the angles too.", "The r²SCAN gap changes by −2 meV when squeezed and by −9 meV when stretched. Those make no single slope. The squeezed side alone gives a dE/d ln V of 0.09 eV and the stretched side −0.44, and neither counts as a result.", "The least direct gap changes by −4 meV when squeezed and by −7 meV when stretched. Those make no single slope. The squeezed side alone gives a dE/d ln V of 0.19 eV and the stretched side −0.36, and neither counts as a result."]}, "run_times": {"this_property": ["r²SCAN relaxation in a fixed cell, 9 runs (14 atoms, 192 k-points): from 10 s (3 steps) to 21 s (5 steps) on 16 vCPUs (AMD EPYC), summing to 2.2 min.", "r²SCAN single point with band energies, 2 runs (14 atoms): 8 s (45 k-points, bands at 59 k-points) and 9 s (48 k-points, bands at 60 k-points) on 16 vCPUs (AMD EPYC).", "r²SCAN single point with band energies (14 atoms, 48 k-points, bands at 50 k-points): 16 s on 4 vCPUs (AMD EPYC).", "Together these used 41 vCPU-minutes."]}}